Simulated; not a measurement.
{"formula": "Ag2Ga2SeS3", "space_group": "C2", "property": "Bader charges", "method": {"name": "r²SCAN, with Bader's analysis of the density", "program": "our DFT code", "known_error": "In our tests on over 100 crystals, our DFT code's and VASP's mean charges of an element differed by 0.01 e in the median, and by about 0.3 e at most, in perchlorates, where our DFT code's match a calculation with all the electrons."}, "notes": ["A Bader charge is not an oxidation state: in a salt it's usually smaller, and in an alloy it also counts how the atoms share the space.", "Our own script averages the atoms' charges, and gives any maximum of the density on a bond between two like atoms of a non-metal or metalloid to those atoms.", "The remaining notes are on the crystal's structure and ground state.", "r²SCAN puts Cu's and Ag's filled d levels too high, so such a compound's gap is typically 0.6 to 1.1 eV too narrow, and can close."], "values": {"mean_charges_e": {"Ag": 0.42, "Ga": 1.27, "Se": -0.73, "S": -0.88}, "mean_basin_volumes_Å3": {"Ag": 22.1, "Ga": 13.0, "Se": 29.9, "S": 26.1}}, "structure": {"cell": {"a": 11.988, "b": 5.764, "c": 5.876, "beta": 118.56}, "sites": [["Ag", "4c", 0.1349, 0, 0.871], ["Ga", "4c", 0.1261, 0.4826, 0.3805], ["Se", "2a", 0, 0.7102, 0], ["S", "2b", 0, 0.2735, 0.5], ["S", "4c", 0.2489, 0.2325, 0.2919]], "relaxed_in": "r²SCAN", "starting_structure": "a calculated one from the Materials Project"}, "ground_state": {"method": "r²SCAN", "program": "our DFT code", "energy_above_hull_meV_per_atom": 3, "magnetic_order": "none"}, "run_times": {"this_property": ["Our DFT code, r²SCAN single point with Bader charges (8 atoms, 245 k-points): 47 s on 4 vCPUs (Intel Xeon)."]}}